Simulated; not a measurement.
{"formula": "KWO(P2O7)", "space_group": "P2_1/c", "property": "electric field gradients and quadrupole couplings", "method": {"name": "r²SCAN+U (U = 3 eV on W)", "program": "dft", "known_error": "In our tests on 74 crystals, none a known magnet or with a U, 83 quadrupole couplings lay typically 10% from the measured ones, but small ones can be far off, and in four salts with nearly degenerate d orbitals Fe's Mössbauer splittings were mostly 1.6 to 3 times too large."}, "notes": ["The gradients are for atoms at rest. Vzz is the tensor's principal value of largest size. A coupling is the size of eQVzz/h, for the isotope's tabulated quadrupole moment Q (Stone, IAEA, INDC(NDS)-0833, 2021). A site's number counts its element's sites in the structure's order.", "Spin–orbit coupling is left out, which can move the gradients at and beside W. In our tests it moved some heavy elements' by next to nothing, and Bi's in Bi₂Se₃ by over half.", "We haven't compared a gradient at W with measurement, so the known error doesn't cover it.", "The gradients are those of the magnetic state, whose order, uneven filling of the orbitals or slight distortion can give a site a gradient or an asymmetry that the structure's symmetry forbids. Where it makes a site's atoms differ, the largest is given. An NQR line leaves out the hyperfine field of that order, which would split it.", "The remaining notes are on the crystal's structure and ground state.", "The gap in r²SCAN+U may be too narrow, but a U on Mo or W can also open a gap in a crystal that is really a metal.", "The magnetic orders were compared without spin–orbit coupling, which is strong on W, and can change which is lowest.", "r²SCAN+U can choose the wrong magnetic order, or give one to a crystal that really has none.", "A U can give moments to a compound with one d electron that really has none, as it does the metal SrVO₃, and VO₂, whose ions really pair."], "caution": "Some of these results are doubtful; see the notes after them.", "values": {"sites": {"K": {"Vzz_1e21_V_per_m2": 2.08, "asymmetry": 0.15, "Vzz_axis": "at 80° to its shortest bond (to O)", "isotope": "39K", "quadrupole_coupling_size_MHz": 3.03, "highest_NQR_line_MHz": 1.52}, "W": {"Vzz_1e21_V_per_m2": -3.85, "asymmetry": 0.26}, "P1": {"Vzz_1e21_V_per_m2": 4.16, "asymmetry": 0.42}, "P2": {"Vzz_1e21_V_per_m2": -5.72, "asymmetry": 0.99}, "O1": {"Vzz_1e21_V_per_m2": 11.1, "asymmetry": 0.3, "isotope": "17O", "quadrupole_coupling_size_MHz": 6.89, "highest_NQR_line_MHz": 2.03}, "O2": {"Vzz_1e21_V_per_m2": 13.1, "asymmetry": 0.47, "isotope": "17O", "quadrupole_coupling_size_MHz": 8.11, "highest_NQR_line_MHz": 2.34}, "O3": {"Vzz_1e21_V_per_m2": 7.51, "asymmetry": 0.08, "isotope": "17O", "quadrupole_coupling_size_MHz": 4.65, "highest_NQR_line_MHz": 1.39}, "O4": {"Vzz_1e21_V_per_m2": 10.4, "asymmetry": 0.15, "isotope": "17O", "quadrupole_coupling_size_MHz": 6.45, "highest_NQR_line_MHz": 1.92}, "O5": {"Vzz_1e21_V_per_m2": 11.1, "asymmetry": 0.23, "isotope": "17O", "quadrupole_coupling_size_MHz": 6.88, "highest_NQR_line_MHz": 2.04}, "O6": {"Vzz_1e21_V_per_m2": 9.83, "asymmetry": 0.03, "isotope": "17O", "quadrupole_coupling_size_MHz": 6.08, "highest_NQR_line_MHz": 1.82}, "O7": {"Vzz_1e21_V_per_m2": 10.5, "asymmetry": 0.15, "isotope": "17O", "quadrupole_coupling_size_MHz": 6.5, "highest_NQR_line_MHz": 1.94}, "O8": {"Vzz_1e21_V_per_m2": -4.83, "asymmetry": 0.16, "isotope": "17O", "quadrupole_coupling_size_MHz": 2.99, "highest_NQR_line_MHz": 0.891}}}, "structure": {"cell": {"a": 5.063, "b": 11.814, "c": 12.566, "beta": 112.68}, "sites": [["K", "4e", 0.1765, 0.1299, 0.4491], ["W", "4e", 0.4068, 0.1179, 0.1676], ["P", "4e", 0.1126, 0.0655, 0.867], ["P", "4e", 0.1155, 0.6942, 0.849], ["O", "4e", 0.0435, 0.2107, 0.118], ["O", "4e", 0.0691, 0.1758, 0.7877], ["O", "4e", 0.1416, 0.5881, 0.9147], ["O", "4e", 0.1854, 0.5298, 0.6427], ["O", "4e", 0.2445, 0.5261, 0.3186], ["O", "4e", 0.2994, 0.1073, 0.985], ["O", "4e", 0.4074, 0.7374, 0.8549], ["O", "4e", 0.497, 0.1285, 0.3127]], "relaxed_in": "r²SCAN+U (U = 3 eV on W)", "starting_structure": "a measured one from the Crystallography Open Database"}, "ground_state": {"method": "r²SCAN+U", "program": "dft", "energy_above_hull_meV_per_atom": 0, "magnetic_order": "ferromagnetic", "kind_of_order_is_decided_in_this_method": false}, "notes_on_the_results": {"notes": ["Where the asymmetry is near 1, Vzz's sign and axis say little.", "The remaining notes are on the crystal's structure and ground state.", "The magnetic order is undecided, since the lowest states are too close to rank with confidence.", "The gap depends on the order: in r²SCAN+U and on the same k-points, another state, with opposed spins and no net moment, has a gap that is 0.05 eV wider.", "The electrons with a U may settle in several states, and this is the lowest that a search found in this cell."]}, "run_times": {"this_property": ["r²SCAN+U single point with electric field gradients (48 atoms, 72 k-points, spin-polarised): 93 s on 16 vCPUs (AMD EPYC)."]}}